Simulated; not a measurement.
{"film": "amorphous Ga–Zn oxide (Ga:Zn = 5:1)", "defect": "one or two trapped holes", "series": "Trapped holes in amorphous Ga–Zn oxide (Ga:Zn = 5:1), from site to site", "method": "Plane-wave PAW DFT in our DFT code, at the one k-point (¼, ¼, ¼) and at the film's own fixed lattice. r²SCAN found the structures, with the middle of a smooth cutoff at 330 eV in the searches and then at 540 eV. HSE06, DD-PBE0 and HISS are single points at those structures, at 510 eV. DD-PBE0 has 1/ε∞ = 0.309 of exact exchange, by the film's calculated ε∞, and HISS is a double range-separated hybrid. An even number of electrons was relaxed without spin, and then tested for a lower magnetic state in r²SCAN, but not in the hybrids. \"HSE06, relaxed\" is no single point, but has each structure converged again in HSE06. At each charge DFT relaxed starting structures about the site. Where a first round of those gave a form of the wanted sort, with an even number of electrons, a learned potential proposed more. The lowest form of that sort was taken, which needn't be the lowest in the cell. Where hops were searched, it then settled, step by step, into any lower minimum that it reaches with its charge kept, either over less than 0.2 eV or, if that minimum is no hop away, by a way no higher than its lowest hop. The film wasn't annealed about it. No atom comes or goes, and charge 0 is the perfect film. At +2 two O are bonded, as a peroxide. The first starts lay within about 3.5 Å of the chosen O, and were followed wherever they relaxed to. At +1 one hole is trapped, within 4.2 Å of the chosen O, and may lie on other atoms. A single hole counts as trapped if two atoms have at least 0.45 of its spin in r²SCAN, by Hirshfeld's moments. r²SCAN tends to spread a hole, and to distort the film too little about it. It may find none where a hybrid would, and the hybrids' single points may bind one too weakly. That, or a missed form, would make the correlation energy U too low. So a hole was also relaxed in HSE06 directly, with the metals pushed back from one O near the defect, and the spin set there. It began from r²SCAN's lowest minimum, or from the form with no hole, and r²SCAN's starts may include its result. In \"HSE06, relaxed\", levels and comparisons between sites take the lower of the two forms, unless that hole went over 4.2 Å away. Where it's over 0.1 eV the lower, those comparisons leave out the other methods' values that involve this charge, as a film's means always do. They leave out those values in every method where HSE06's hole didn't stay at the defect, and r²SCAN's lies over 0.2 eV above one that spread or went elsewhere. A formation energy has the Fermi level at the same method's conduction edge and has Kumagai and Oba's correction for a charge's images. A level (q/q′) is the Fermi level at which those charges' lowest forms tie. Unless they say otherwise, levels are counted from the same method's conduction edge in the perfect cell, with its atoms at rest, so a positive one is in the band. The valence edge is that cell's highest filled level, and a level under it means that the holes would rather be in the band. Two charges' forms may lie at different places, and what is calculated from both then includes the energy of that move. The edges are from a 2×2×2 mesh through Γ. Electrons that spread over more than a quarter of the atoms are the band's, and give no value. Atoms' charges and spins, lengths and harmonic wavenumbers are r²SCAN's, the last with all but the defect's own atoms held. A free energy adds the ideal gases, those atoms' modes and an O₂'s spin states, less the chosen O's three modes for each O of the film that those atoms include or replace, and no other change in the film's vibrations or edges. To see whether the glass itself had relaxed, each of r²SCAN's forms was undone and relaxed, which can miss a gain. A form one hop away wasn't, and may include one. It's the end of a hop that was recorded, and others may end lower. In, Ga and Zn count as bonded to O, F or N within 2.65, 2.35 and 2.5 Å, and to Cl within 0.35 more. Two anions are bonded within 2.1 Å, or 2.3 with Cl. A metal's count of O leaves out an added O₂. Its bond to O is broken or made if it passes that length by 0.15 Å on both sides. Coordinates are in Å from the middle of the defect's anions, or from the O that has most of a lone hole, as are a form's distances to the chosen site and to other forms. The film's change leaves out any atom that is added or taken out, with its bonds.", "film's_making": "The film is modelled by 8 cubic, periodic and stoichiometric cells of 174 atoms, with no surface and no hydrogen of their own. A learned potential cooled each from a melt, at 10 K/ps from 1,900 to 700 K, at no pressure. r²SCAN relaxed the cells to zero pressure, though a cube keeps a shear stress of about 1 GPa, and aged them: it put a vacancy (neutral, and +2) or a proton at each O, or a hydride beside each metal atom, relaxed, undid that and relaxed again, and kept any form that was over 0.04 eV lower with no O–O or metal–metal bond. A wider search can still find lower ones. A sputtered or ALD film isn't made so, and its structure may differ.", "known_errors": "At 30 sites of ten such defects in three compositions, r²SCAN's search was repeated with up to twice the starts and other random shakes. Of their 55 forms, 51 kept their energy within 0.05 eV. The other four differed by 0.3 to 0.5 eV (20 to 35% of r²SCAN's mean gap), two each way, so a search can miss a lower form. In cells four times as large, relaxed again in r²SCAN at the lower cutoff and with no new search, 55 formation energies moved by 0.13 eV, and 39 levels by 0.12 (root mean squares; both about 9% of that gap). Those of charged added O, of two holes and of two trapped electrons moved by up to 0.5. One lone hole spread further there. At the same structures, 16 r²SCAN levels differed in VASP by 0.04 eV, and 47 formation energies by 0.08 (root mean squares; 3 and 6% of that gap). From each method's conduction edge, 27 two-electron levels of added O, and of N, F or Cl in an O's place, lay on average 0.60 eV higher in r²SCAN than in the RPA with G₀W₀'s edge, and 0.42 higher in HSE06 (20 and 14% of G₀W₀'s gap). DD-PBE0's and HISS's differed from the RPA's by 2 and 4% of it (root mean squares).", "lab_check": "No energy or level of this defect in an amorphous film was compared with a measurement, so those and their trends with composition are unchecked. We found no sound measured energy of a peroxide of In, Ga or Zn. In crystals, the enthalpies of making Li₂O₂, SrO₂ and BaO₂ from their metals' oxides and O₂ were compared with measured ones, at 298 K and with r²SCAN's harmonic modes. HSE06's were too high by 0.29 eV for each added O (a root mean square; 49% of their size), which misses our bar of 0.2 eV, DD-PBE0's by 49%, HISS's by 41% and r²SCAN's by 27%. HSE06's changes between metals were off by 17% of the measured changes, within our bar of 50%. In crystalline β-Ga₂O₃ a spin resonance is put down to a hole that traps itself on one O, though that is disputed. r²SCAN's search found none there, which is a miss. HSE06's direct relaxation was added after that, and so doesn't count, but traps one, with its level 0.14 eV (3% of the gap) over the valence edge. HSE06's gap of amorphous InGaZnO₄ is 21% under measured ones, and DD-PBE0's and HISS's are 8 to 9% over.", "cell": {"atoms": "Ga60 Zn12 O102", "side_Å": 12.89, "film's_density_g/cm³": 5.2}, "site": "cell 2, site 145, an O that was chosen for having the largest share of its cell's highest filled level in r²SCAN", "that_O_in_the_perfect_film": {"its_metals_(and_how_many_O_each_has)": "Ga at 1.88 Å (5 O), Ga at 1.91 Å (5 O), Zn at 1.92 Å (4 O)", "Bader_charge_e": -1.32, "electron's_potential_energy_over_the_mean_at_O_eV": 1.22, "atoms_within_3.5_Å_of_it_xyz": "O 0.00 0.00 0.00; Ga 1.43 0.91 -0.80; Ga -0.63 1.49 1.03; Zn -0.85 -1.32 1.11; O 0.64 2.44 -0.10; O -0.99 0.23 2.38; O 1.05 0.26 -2.58; O -0.84 -2.63 -0.47; O 2.78 0.22 0.37; O -2.32 2.00 0.38; O -3.02 -1.02 -0.27; Ga 0.40 -1.43 -2.87; O -1.45 -1.22 -2.81"}, "cell's_gap_eV": {"r²SCAN": 2.14, "HSE06": 3.33, "DD-PBE0": 4.63, "HISS": 4.25, "HSE06, relaxed": 3.37}, "calculated_static_permittivity_in_the_correction": 11.0, "charges": [{"charge": "+2", "starting_structures": "43, of which 4 shared their charge with a band, or had no bond to hold it", "it_is": "a peroxide ion", "bonds": ["O–O at 1.538 Å"], "its_anions": [{"atom": "O", "its_metals_(and_how_many_O_each_has)": "Ga at 1.97 Å (5 O), Zn at 2.05 Å (5 O), Zn at 2.09 Å (4 O)", "Bader_charge_e": -0.76}, {"atom": "O", "its_metals_(and_how_many_O_each_has)": "Ga at 1.98 Å (5 O), Zn at 2.12 Å (4 O)", "Bader_charge_e": -0.7}], "from_the_chosen_site_Å": 1.64, "film's_change": {"furthest_move": "O by 1.11 Å", "move_over_0.5_Å": "3 O and 1 Ga", "bonds_broken": "3 Ga–O", "bonds_made": "1 Ga–O"}, "atoms_within_3.5_Å_xyz": "O 0.71 0.24 0.17; O -0.71 -0.24 -0.17; Ga -0.21 1.45 -1.08; Zn 1.30 -0.30 2.11; Zn 2.33 -0.74 -0.63; Zn -2.29 -0.92 1.07; O -1.22 2.65 -0.16; O -0.63 0.78 -2.76; O 0.17 -2.92 0.69; O -2.45 -2.07 -0.51; O 0.00 -1.31 3.01; O 1.09 2.63 -1.70; O 2.61 -1.56 1.34; Ga -0.96 -3.10 -0.74; Ga -1.17 -0.97 -3.01; O -2.53 0.67 2.14; O -0.28 -2.49 -2.39; Ga -2.50 2.14 1.09", "its_own_atoms'_wavenumbers_cm⁻¹": [792, 426, 395, 332, 254, 216], "formation_energy_eV": {"r²SCAN": 4.62, "HSE06": 5.19, "DD-PBE0": 6.33, "HISS": 6.11, "HSE06, relaxed": 5.22}, "of_which_the_images'_correction_in_r²SCAN_eV": 0.51}, {"charge": "+1", "starting_structures": "11", "atoms_with_at_least_0.1_of_the_hole's_spin": [{"atom": "O", "its_metals_(and_how_many_O_each_has)": "Ga at 1.96 Å (5 O), Ga at 1.96 Å (5 O), Zn at 1.97 Å (5 O)", "Bader_charge_e": -1.06, "spin": 0.41}, {"atom": "O", "its_metals_(and_how_many_O_each_has)": "Ga at 1.86 Å (5 O), Ga at 1.90 Å (5 O), Ga at 1.93 Å (5 O)", "Bader_charge_e": -1.26, "spin": 0.16, "from_the_first_Å": 2.39}, {"atom": "O", "its_metals_(and_how_many_O_each_has)": "Ga at 1.82 Å (4 O), Ga at 1.86 Å (5 O), Zn at 1.98 Å (5 O)", "Bader_charge_e": -1.25, "spin": 0.13, "from_the_first_Å": 2.65}], "from_the_chosen_site_Å": 0.14, "film's_change": {"furthest_move": "O by 0.19 Å"}, "atoms_within_3.5_Å_xyz": "O 0.00 0.00 0.00; Ga 1.59 0.84 -0.78; Ga -0.61 1.47 1.14; Zn -0.80 -1.37 1.16; O 0.72 2.28 0.02; O -0.90 0.14 2.41; O -0.63 -2.53 -0.43; O 1.17 0.18 -2.52; O 2.85 0.12 0.43; O -2.26 1.95 0.44; O -2.87 -1.06 -0.18; Ga 0.51 -1.51 -2.83; O -1.33 -1.27 -2.75; Ga -3.34 0.72 -0.44; Ga -2.19 -2.33 -1.42", "formation_energy_eV": {"r²SCAN": 2.34, "HSE06": 2.99, "DD-PBE0": 3.63, "HISS": 3.6, "HSE06, relaxed": 2.82}, "of_which_the_images'_correction_in_r²SCAN_eV": 0.14, "the_hole_as_it_relaxed_in_HSE06_directly,_with_that_method's_lengths_and_spins": {"atoms_with_at_least_0.1_of_the_hole's_spin": [{"atom": "O", "its_metals_(and_how_many_O_each_has)": "Ga at 2.00 Å (5 O), Zn at 2.04 Å (5 O), Ga at 2.23 Å (5 O)", "spin": 0.85}], "from_the_chosen_site_Å": 0.27, "from_the_other_charges'_forms_Å": {"+2": 1.4}, "film's_change": {"furthest_move": "O by 0.28 Å"}, "formation_energy_eV": {"HSE06, relaxed": 2.82}}}], "between_the_charges'_forms_in_r²SCAN_Å": {"+2 and +1": 1.8}, "levels_from_the_conduction_edge_eV": {"(+2/0)": {"r²SCAN": -2.31, "HSE06": -2.6, "DD-PBE0": -3.16, "HISS": -3.06, "HSE06, relaxed": -2.61}, "(+2/+1)": {"r²SCAN": -2.28, "HSE06": -2.21, "DD-PBE0": -2.7, "HISS": -2.51, "HSE06, relaxed": -2.39}, "(+1/0)": {"r²SCAN": -2.34, "HSE06": -2.99, "DD-PBE0": -3.63, "HISS": -3.6, "HSE06, relaxed": -2.82}}, "those_levels_over_the_valence_edge_eV": {"(+2/0)": {"r²SCAN": -0.18, "HSE06": 0.73, "DD-PBE0": 1.46, "HISS": 1.2, "HSE06, relaxed": 0.76}, "(+2/+1)": {"r²SCAN": -0.14, "HSE06": 1.12, "DD-PBE0": 1.92, "HISS": 1.74, "HSE06, relaxed": 0.98}, "(+1/0)": {"r²SCAN": -0.21, "HSE06": 0.34, "DD-PBE0": 1.0, "HISS": 0.65, "HSE06, relaxed": 0.54}}, "correlation_energy_U,_the_second_electron's_level_less_the_first's_eV": {"r²SCAN": -0.06, "HSE06": -0.78, "DD-PBE0": -0.93, "HISS": -1.09, "HSE06, relaxed": -0.43}, "notes": ["In r²SCAN the level (+2/0) is under the valence edge, so that charge's holes would rather be in the band.", "In r²SCAN the level (+2/+1) is under the valence edge, so that charge's holes would rather be in the band.", "In r²SCAN the level (+1/0) is under the valence edge, so that charge's holes would rather be in the band."], "note_on_the_runs": "A run of rough relaxations has up to four, with the time of all and the steps of the longest.", "run_times": ["rough r²SCAN relaxations of a search, in our DFT code, 31 runs (174 atoms): 88 to 2,795 s each on 4 vCPUs (AMD EPYC, Intel Xeon).", "relaxations with a learned potential, and not DFT (174 atoms): 10 s on one shared H100.", "r²SCAN relaxation and single point, in our DFT code, 3 runs (174 atoms): 167 to 820 s each on 8 vCPUs (AMD EPYC, Intel Xeon).", "single points in HSE06, DD-PBE0, HISS, with the search for lower states, in our DFT code, 2 runs (174 atoms): 37 to 129 s each on one H100.", "HSE06 relaxation and single point, in our DFT code, 3 runs (174 atoms): 22 to 89 s each on one H100.", "r²SCAN force constants by finite differences, in our DFT code, 2 runs (174 atoms): 214 to 342 s each on 8 vCPUs (AMD EPYC).", "single points in HSE06, DD-PBE0, HISS, with the search for lower states, in our DFT code (174 atoms): 733 s on 16 vCPUs (AMD EPYC).", "HSE06 relaxation and single point, in our DFT code (174 atoms): 529 s on 16 vCPUs (Intel Xeon).", "single points in r²SCAN, HSE06, DD-PBE0, HISS, with the search for lower states, in our DFT code (174 atoms): 7,914 s on 32 vCPUs (Intel Xeon).", "single points in HSE06, with the search for lower states, in our DFT code (174 atoms): 40 s on one H100."]}